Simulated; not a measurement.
{"formula": "LaMg2ZnP3", "space_group": "P6_3/mmc", "property": "infrared spectrum", "method": {"name": "r²SCAN, from the harmonic vibrations at Γ and the Born charges", "program": "dft", "known_error": "In our tests of r²SCAN on 200 measured infrared and Raman lines of 41 crystals, half of the frequencies were within 1.6% and nine in ten within 7%, soft ones worst, but no intensity was compared with a measurement."}, "notes": ["By symmetry, the optical modes are 2A1g + 2E1g + 4E2g, seen in Raman spectra alone; 4A2u + 4E1u, seen in infrared spectra alone; and 4B1g + 3B2u + 3E2u, seen in neither.", "Only a few kinds of bond are examined in naming a mode's motion, so it may also stretch others.", "The lines are at their harmonic, transverse frequencies. Stability away from Γ wasn't calculated. Intensities are areas, averaged over directions and for a mole of the formula as it's written. A relative one has the largest as 100, and is null where symmetry forbids the line. Brackets give the direction of the field that is absorbed. Only the main shares of the kinetic energy are given."], "values": {"infrared_active_lines": 8, "strongest_line_cm-1": 282, "its_intensity_km_per_mol": 2478, "total_intensity_km_per_mol": 4373, "highest_polar_longitudinal_frequency_cm-1": 423, "lines": [{"frequency_cm-1": 33, "symmetry": "E2u", "relative_intensity": null, "raman_active": false, "kinetic_energy": "La 63%, P 22%, Mg 15%"}, {"frequency_cm-1": 39, "symmetry": "E2g", "relative_intensity": null, "raman_active": true, "kinetic_energy": "Zn 67%, P 32%"}, {"frequency_cm-1": 46, "symmetry": "E1u (⊥ c)", "relative_intensity": 0, "raman_active": false, "kinetic_energy": "Zn 48%, P 29%, La 19%"}, {"frequency_cm-1": 56, "symmetry": "B1g", "relative_intensity": null, "raman_active": false, "kinetic_energy": "Zn 96%"}, {"frequency_cm-1": 57, "symmetry": "A2u (∥ c)", "relative_intensity": 2, "raman_active": false, "kinetic_energy": "Zn 80%"}, {"frequency_cm-1": 79, "symmetry": "B2u", "relative_intensity": null, "raman_active": false, "kinetic_energy": "La 72%, P 22%"}, {"frequency_cm-1": 122, "symmetry": "E2g", "relative_intensity": null, "raman_active": true, "kinetic_energy": "Mg 61%, P 38%"}, {"frequency_cm-1": 128, "symmetry": "E1g", "relative_intensity": null, "raman_active": true, "kinetic_energy": "Mg 61%, P 39%"}, {"frequency_cm-1": 128, "symmetry": "E1u (⊥ c)", "relative_intensity": 10, "raman_active": false, "kinetic_energy": "La 40%, Mg 38%, P 22%"}, {"frequency_cm-1": 132, "symmetry": "E2u", "relative_intensity": null, "raman_active": false, "kinetic_energy": "Mg 39%, La 36%, P 25%"}, {"frequency_cm-1": 151, "symmetry": "B1g", "relative_intensity": null, "raman_active": false, "kinetic_energy": "P 52%, Mg 44%"}, {"frequency_cm-1": 188, "symmetry": "A2u (∥ c)", "relative_intensity": 5, "raman_active": false, "kinetic_energy": "La 43%, P 37%, Mg 19%"}, {"frequency_cm-1": 228, "symmetry": "A1g", "relative_intensity": null, "raman_active": true, "kinetic_energy": "P 72%, Mg 28%"}, {"frequency_cm-1": 253, "symmetry": "A2u (∥ c)", "relative_intensity": 28, "raman_active": false, "kinetic_energy": "P 73%, Mg 21%"}, {"frequency_cm-1": 261, "symmetry": "B2u", "relative_intensity": null, "raman_active": false, "kinetic_energy": "P 50%, La 28%, Mg 22%"}, {"frequency_cm-1": 282, "symmetry": "E1u (⊥ c)", "relative_intensity": 100, "raman_active": false, "kinetic_energy": "P 55%, Mg 43%", "motion": "stretches Mg–P"}, {"frequency_cm-1": 284, "symmetry": "E2u", "relative_intensity": null, "raman_active": false, "kinetic_energy": "P 53%, Mg 46%", "motion": "stretches Mg–P"}, {"frequency_cm-1": 284, "symmetry": "B1g", "relative_intensity": null, "raman_active": false, "kinetic_energy": "P 96%"}, {"frequency_cm-1": 292, "symmetry": "E2g", "relative_intensity": null, "raman_active": true, "kinetic_energy": "P 65%, Mg 19%, Zn 16%", "motion": "stretches Zn–P and Mg–P"}, {"frequency_cm-1": 294, "symmetry": "E1u (⊥ c)", "relative_intensity": 9, "raman_active": false, "kinetic_energy": "P 67%, Zn 31%", "motion": "stretches Zn–P"}, {"frequency_cm-1": 295, "symmetry": "E1g", "relative_intensity": null, "raman_active": true, "kinetic_energy": "P 61%, Mg 39%", "motion": "stretches Mg–P"}, {"frequency_cm-1": 296, "symmetry": "E2g", "relative_intensity": null, "raman_active": true, "kinetic_energy": "P 64%, Mg 19%, Zn 17%", "motion": "stretches Zn–P and Mg–P"}, {"frequency_cm-1": 352, "symmetry": "B2u", "relative_intensity": null, "raman_active": false, "kinetic_energy": "Mg 72%, P 28%", "motion": "stretches Mg–P"}, {"frequency_cm-1": 352, "symmetry": "A1g", "relative_intensity": null, "raman_active": true, "kinetic_energy": "Mg 72%, P 28%", "motion": "stretches Mg–P"}, {"frequency_cm-1": 384, "symmetry": "A2u (∥ c)", "relative_intensity": 23, "raman_active": false, "kinetic_energy": "P 54%, Mg 44%", "motion": "stretches Mg–P"}, {"frequency_cm-1": 423, "symmetry": "B1g", "relative_intensity": null, "raman_active": false, "kinetic_energy": "Mg 51%, P 49%", "motion": "stretches Mg–P"}]}, "structure": {"cell": {"a": 4.13, "c": 21.55}, "sites": [["La", "2a", 0, 0, 0], ["Mg", "4f", "1/3", "2/3", 0.6328], ["Zn", "2c", "1/3", "2/3", 0.25], ["P", "2d", "1/3", "2/3", 0.75], ["P", "4f", "1/3", "2/3", 0.0834]], "relaxed_in": "r²SCAN", "starting_structure": "a calculated one, made by putting other elements into a structure from the Materials Project or the Crystallography Open Database and relaxing it with the learned potential PET-OMat"}, "ground_state": {"method": "r²SCAN", "program": "dft", "energy_above_hull_meV_per_atom": 0, "magnetic_order": "none"}, "notes_on_the_results": {"notes": ["The Born charges, as means over directions and each element's atoms, are 3.83 for La, 1.96 for Mg, 1.83 for Zn and −3.19 for P. A line's dipole needn't follow from the mean Born charges, since their principal values run from 2.85 to 4.32 for La, from 1.71 to 2.45 for Mg, from 1.25 to 2.12 for Zn and from −3.67 to −2.53 for P.", "The remaining notes are on the crystal's structure and ground state.", "At its size, the gap in r²SCAN is typically 20 to 40% too narrow, by our tests, and can be under half the real one."]}, "run_times": {"this_property": ["r²SCAN DFPT Γ-point phonons, permittivity and Born charges with their ground state (14 atoms, 98 k-points, 200-point k-mesh for the density and further k-points of its own for the field's response): 96 s on 16 vCPUs (AMD EPYC)."]}}